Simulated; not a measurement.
{"formula": "GdRh2Si2", "space_group": "I4/mmm", "property": "relaxed structure and ground state", "method": {"name": "optB88-vdW", "program": "VASP 6.6.1", "in_general": "The crystal is relaxed with density functional theory in VASP, a plane-wave PAW code, using optB88-vdW, a nonlocal van der Waals functional, with spin. DFT starts from a learned potential's guess (PET-MAD or PET-OMat) where that lies near the starting structure, and from the starting structure too where the guess goes far. A few collinear magnetic orders are tried wherever a moment survives, and the relaxation keeps the starting symmetry unless such an order lowers it. All this is at 0 K, for perfectly ordered crystals, without zero-point energy, spin–orbit coupling or a Hubbard U. VASP gives the energies, forces and stresses, and our own optimiser moves the atoms and the cell, with the stress corrected for the finite cutoff."}, "values": {"volume_Å3_per_atom": 16.7, "density_g_per_cm3": 8.33, "formation_energy_eV_per_atom": -1.054, "band_gap_eV": 0.0, "magnetic_order": "antiferromagnetic", "net_spin_moment_μB_per_formula_unit": 0.0, "largest_atomic_spin_moment_μB": 7.0}, "structure": {"cell": {"a": 4.079, "c": 10.041}, "sites": [["Gd", "2a", 0, 0, 0], ["Rh", "4d", 0, 0.5, 0.25], ["Si", "4e", 0, 0, 0.3774]], "relaxed_in": "optB88-vdW", "starting_structure": "a calculated one from the Materials Project", "before_relaxation": {"space_group": "I4/mmm", "cell": {"a": 4.054, "c": 10.013}, "sites": [["Gd", "2a", 0, 0, 0], ["Rh", "4d", 0, 0.5, 0.25], ["Si", "4e", 0, 0, 0.3769]]}}, "notes_on_the_results": {"notes": ["Relaxed GdRh₂Si₂: space group I4/mmm, 5 atoms in the primitive cell, 16.70 Å³ per atom, 8.33 g/cm³", "Neighbours: Gd has 8 Si at 3.14 Å and 8 Rh at 3.23 Å. Rh has 4 Si at 2.41 Å, 4 Rh at 2.88 Å and 4 Gd at 3.23 Å. Si has 4 Rh at 2.41 Å, 1 Si at 2.46 Å and 4 Gd at 3.14 Å.", "Formation energy: −1.054 eV per atom, from hcp Gd (space group P6_3/mmc, antiferromagnetic in optB88-vdW, unlike the real metal), fcc Rh (space group Fm-3m) and Si (space group Fd-3m).", "Magnetism: antiferromagnetic, with no net moment. Spins are parallel out to 5.77 Å, and opposed in all of the Gd–Gd pairs at 5.79 Å and in none at 8.16 Å. The spins form alternating (001) layers, 5.0 Å apart. The moments within atomic spheres, whose radii are about 0.4 of each atom's shortest bond and so grow with it, are Gd ±7.00 μB.", "This is the lowest state found from four collinear starts. On the structure relaxed from parallel spins, rougher runs with fewer k-points give the states these energies in meV per Gd, by the share of Gd–Gd pairs that are opposed: this order (none at 4.09 Å and 2/3 at 5.78 Å), −20; all at 4.09 Å and 1/3 at 5.78 Å, −12.2; half at 4.09 Å and 2/3 at 5.78 Å, −0.2; parallel, 0. With each relaxed and with the full k-points, this state lies 18.4 meV per Gd below parallel spins.", "Band gap (optB88-vdW): none, so it is a metal. The density of states at the Fermi level, averaged over about 0.1 eV, is 0.37 per eV per atom."]}, "run_times": {"this_calculation": ["VASP, optB88-vdW single point, 7 runs (spin-polarised): from 33 s (5 atoms, 75 k-points, light settings) to 3.2 min (10 atoms, 288 k-points) on 16 vCPUs, summing to 13 min.", "The learned potential PET-OMat, finite-difference Hessian to precondition DFT's relaxation, 3 runs: from 9 s to 10 s (both of those: 5 atoms) on 4 vCPUs (AMD EPYC), summing to 28 s.", "VASP, optB88-vdW relaxation, 3 runs (spin-polarised): from 2.3 min (5 atoms, 200 k-points, 4 steps) to 9.7 min (10 atoms, 288 k-points, 4 steps) on 16 vCPUs, summing to 17 min.", "VASP, optB88-vdW single point with band energies (10 atoms, 288 k-points, bands at 91 k-points, spin-polarised): 6.7 min on 16 vCPUs (AMD EPYC).", "Together these used 9.9 vCPU-hours."]}}